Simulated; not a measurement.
{"formula": "Mg2ZnF6", "space_group": "Pnnm", "property": "dielectric response", "method": {"name": "r²SCAN perturbation theory, at 0 K", "program": "dft", "known_error": "In our tests against measurements, in r²SCAN, electronic permittivities of main-group and closed-shell compounds were typically 4% too high (65 crystals), and static ones under 20 were 4% off (85, mostly measured at room temperature)."}, "notes": ["The indices and the reflectance, at normal incidence, hold well below the gap and above the vibrations, and the polarisability is by Clausius and Mossotti's relation. A single permittivity is a mean over directions, and the single index and the reflectance follow from the mean electronic permittivity. The principal indices are listed lowest first, and the birefringence is their spread.", "Tensors have x along a and y in the plane of a and b, and a Born tensor is that of the atom at its site's listed position, with a row for each direction of the field. An element's sites are numbered in the structure's order.", "The listed frequencies are harmonic, at Γ and transverse, with each degenerate set given once. Stability away from Γ wasn't calculated.", "The remaining notes are on the crystal's structure and ground state.", "The gap of a halide in r²SCAN is typically 25 to 35% too narrow, by our tests."], "values": {"static_permittivity": 5.21, "electronic_permittivity": 2.05, "ionic_permittivity": 3.16, "refractive_index": 1.43, "principal_refractive_indices": [1.409, 1.438, 1.448], "birefringence": 0.04, "reflectance_below_the_gap": 0.032, "electronic_polarisability_Å3_per_formula_unit": 6.41, "static_permittivity_tensor": [[4.77, 0, 0], [0, 5.33, 0], [0, 0, 5.53]], "electronic_permittivity_tensor": [[1.98, 0, 0], [0, 2.1, 0], [0, 0, 2.07]], "born_charges_e": [{"site": "Mg", "mean": 2.02, "tensor": [[1.9, 0.05, 0], [0, 2.11, 0], [0, 0, 2.05]]}, {"site": "Zn", "mean": 2.14, "tensor": [[1.9, 0.08, 0], [0.03, 2.28, 0], [0, 0, 2.24]]}, {"site": "F1", "mean": -1.01, "tensor": [[-0.82, 0.09, 0], [0.02, -1.18, 0], [0, 0, -1.02]]}, {"site": "F2", "mean": -1.04, "tensor": [[-1.01, 0.07, -0.3], [0.07, -1.04, -0.1], [-0.27, -0.08, -1.08]]}], "infrared_active_frequencies_cm-1": [93, 129, 151, 183, 190, 215, 230, 274, 275, 284, 337, 341, 353, 373, 378, 385, 399, 440, 467, 471, 486], "permittivity_that_each_adds": [0.0, 0.0, 0.06, 0.17, 0.18, 0.45, 0.0, 0.22, 0.05, 0.02, 0.33, 0.15, 0.02, 0.11, 0.41, 0.29, 0.35, 0.0, 0.13, 0.15, 0.05], "other_optical_frequencies_cm-1": [90, 156, 162, 185, 189, 190, 204, 223, 232, 272, 274, 284, 292, 294, 296, 318, 328, 332, 338, 347, 381, 409, 415, 427, 436, 438, 460, 471, 471, 572], "highest_polar_longitudinal_frequency_cm-1": 582}, "structure": {"cell": {"a": 4.604, "b": 5.205, "c": 8.642}, "sites": [["Mg", "4e", 0, 0, 0.1838], ["Zn", "2c", 0, 0.5, 0], ["F", "4g", 0.2016, 0.1639, 0], ["F", "8h", 0.2352, 0.6731, 0.1721]], "relaxed_in": "r²SCAN", "starting_structure": "a calculated one from the Alexandria database"}, "ground_state": {"method": "r²SCAN", "program": "dft", "energy_above_hull_meV_per_atom": 45, "magnetic_order": "none"}, "notes_on_the_results": {"notes": ["Of the 3.16 that the ions add to the mean permittivity, 0.45 comes from the vibration at 215 cm⁻¹ (kinetic energy 57% Zn and 41% F), 0.41 from that at 378 cm⁻¹ (52% Mg and 47% F) and 0.35 from that at 399 cm⁻¹ (60% F, 24% Mg and 16% Zn). The lowest vibration that adds 0.1 or more is at 183 cm⁻¹ (92% F), and adds 0.17. The polar vibrations' mean frequency, weighted by what each adds and taken over inverse squares, is 287 cm⁻¹. That leaves out those under 183 cm⁻¹, which together add only 0.06.", "The lowest optical vibration's kinetic energy is 73% F and 27% Mg, and the highest one's 54% F and 46% Mg.", "The structure's symmetry forbids piezoelectricity."]}, "run_times": {"this_property": ["r²SCAN DFPT Γ-point phonons, permittivity and Born charges with their ground state (18 atoms, 48 k-points, further k-points of its own for the field's response): 21 s on 16 vCPUs (AMD EPYC)."]}}